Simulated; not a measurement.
{"formula": "Ba2RhIrO6", "space_group": "C2/m", "property": "band gap and magnetic moments under pressure", "method": {"name": "r²SCAN, from cells of slightly less and more volume with the shape and atoms relaxed, at 0 K", "program": "dft", "known_error": "In our tests of r²SCAN on nine mostly stiff crystals without moments, the gap's dE/d ln V was on average 1.0 eV from the measured one and its dE/dP 7 meV per GPa, though a soft crystal's error per GPa can be many times that, and those tests say nothing of a magnet's slopes."}, "notes": ["The remaining notes are on the crystal's structure and ground state.", "The magnetic orders were compared without spin–orbit coupling, which is strong on Ir, and can change which is lowest.", "r²SCAN can choose the wrong magnetic order, or give one to a crystal that really has none."], "caution": "Some of these results are doubtful; see the notes after them.", "values": {"gap_slope_with_pressure_meV_per_GPa": -9.2, "gap_slope_with_log_volume_eV": 1.13, "least_direct_gap_slope_with_log_volume_eV": 0.63, "log_moment_slope_with_log_volume": 0.44, "hydrostatic_bulk_modulus_GPa": 123}, "structure": {"cell": {"a": 9.932, "b": 5.782, "c": 10.352, "beta": 111.31}, "sites": [["Ba", "4i", 0.1275, 0, 0.3777], ["Ba", "4i", 0.2804, 0, 0.8577], ["Rh", "4i", 0.4155, 0, 0.2264], ["Ir", "2a", 0, 0, 0], ["Ir", "2d", 0, 0.5, 0.5], ["O", "4i", 0.2142, 0, 0.0783], ["O", "4i", 0.3844, 0, 0.619], ["O", "8j", 0.005, 0.2382, 0.8642], ["O", "8j", 0.1205, 0.2704, 0.6406]], "relaxed_in": "r²SCAN", "starting_structure": "a calculated one from the Alexandria database"}, "ground_state": {"method": "r²SCAN", "program": "dft", "energy_above_hull_meV_per_atom": 3, "band_gap_eV": 0.07, "band_gap_with_spin_orbit_eV": 0.0, "magnetic_order": "antiferromagnetic"}, "notes_on_the_results": {"notes": ["With 1% less and more volume (steps of 0.01 in ln V), and the shape and atoms relaxed, in the same magnetic order, the pressure changes by +1.27 and −1.19 GPa, which is a bulk modulus of 123 GPa. Each 1% of volume changes a by 0.38%, b by 0.37% and c by 0.32%, and the angles too.", "The r²SCAN gap changes by −11 meV when squeezed and by +11 meV when stretched, so dE/d ln V is 1.13 eV and dE/dP is −9.2 meV per GPa.", "The least direct gap changes by −6 meV when squeezed and by +7 meV when stretched, so its dE/d ln V is 0.63 eV and its dE/dP is −5.1 meV per GPa.", "The integral of the spin density's size, which is 0.19 μB per atom, changes by −0.44% when squeezed and by +0.44% when stretched, so d ln m/d ln V is 0.44.", "Its elastic constants didn't settle whether the structure is mechanically stable, and these results are for it with its symmetry kept.", "A slope of under 1 eV in the volume is within the method's error, so even its sign is unsure.", "Spin–orbit coupling closes the gap in r²SCAN, so these values, which leave it out, may be far off.", "The remaining notes are on the crystal's structure and ground state.", "The crystal's relaxation began in space group R-3m with 20 atoms in the primitive cell, and didn't keep that symmetry.", "Against the structure on which the magnetic orders were first compared, the lowest one's relaxation strains the crystal by up to 2.4% and shifts atoms by up to 0.48 Å.", "Without a U, the gap in r²SCAN of a compound with moments on an open d shell can be several times too narrow."]}, "run_times": {"this_property": ["r²SCAN relaxation in a fixed cell, 7 runs (40 atoms, 168 k-points, spin-polarised): from 1.8 min (2 steps) to 6.2 min (6 steps) on 16 vCPUs (Intel Xeon), summing to 22 min.", "r²SCAN single point with band energies, 3 runs (40 atoms, 168 k-points, bands at 140 k-points, spin-polarised): 3.0 to 5.8 min each on 16 vCPUs, summing to 13 min.", "Together these used 9.5 vCPU-hours."]}}